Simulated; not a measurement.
{"formula": "K8Rh3O8", "space_group": "C2/m", "property": "orbital make-up of the electronic states", "method": {"name": "r²SCAN, with Löwdin's projections of the states", "program": "our DFT code", "known_error": "In our tests on 61 crystals, our DFT code and VASP agreed within 0.05 eV on a centre and 1 point on a share nine times in ten, but another choice of orbitals often changes a share by 10 to 60% of itself, and typically moves a centre by 0.1 eV, or by 0.3 for an early metal's d and 0.7 for a metal's p."}, "notes": ["Our DFT code projects the states on free atoms' orbitals, made orthogonal by Löwdin's method, and our own script averages over energy, so counts and shares are approximate.", "A shell's centre is the mean energy of the middle 80% of its filled states, over all its element's atoms, and its marks are the means around their 10% and 90% points. Its count includes its share of the bonds, so a formally empty shell has one too.", "What a shell has below the lowest energy that is counted, as in the 2s bands of N, O and F, is left out, so its count can be short.", "Energies are from the Fermi level, and states are counted down to −12 eV, or −17 for K 3p. A shell may have gaps between its marks, so its centre is a mean and needn't be a level. Weight in a distant band can pull a mark far out, and the centre too.", "Densities of states are of both spins, and are converged to about 5%, except beside narrow peaks and in dips. Those at the Fermi level are averaged over about 0.1 eV, so beside a steep edge they take in its tail.", "The empty d shell of K isn't projected on, though those of Ca, Sr and Ba are. So the other atoms' figures take in part of that weight, and can read up to about a fifth higher than they would beside one of those three.", "The rest of the states lies in shells that aren't named, such as most elements' outer s, or in no orbital, as between the atoms. Most metals' empty p shells aren't projected on, so their neighbours' counts and shares take in part of that weight.", "The remaining notes are on the crystal's structure and ground state.", "Without a U, r²SCAN can turn an insulating oxide or halide with moments into a metal.", "r²SCAN can give a metal moments that are too large, or that the real one lacks, and can choose the wrong order."], "caution": "The crystal's structure or ground state is in some doubt; see the notes after the results.", "values": {"filled_shells": {"K 3p": {"electrons_per_atom": 6.0, "centre_eV": -13.81, "lower_mark_eV": -14.1, "upper_mark_eV": -13.6}, "Rh 4d": {"electrons_per_atom": 7.4, "centre_eV": -2.81, "lower_mark_eV": -6.0, "upper_mark_eV": -0.3}, "O 2p": {"electrons_per_atom": 5.0, "centre_eV": -3.59, "lower_mark_eV": -5.7, "upper_mark_eV": -1.2}}, "states_at_the_fermi_level_per_eV_per_atom": 0.64, "mean_states_per_eV_per_atom_in_ranges_from_the_fermi_level": {"−1.5 to 0 eV": 0.56, "−0.3 to 0 eV": 0.87, "0 to 0.3 eV": 0.19, "0 to 1.5 eV": 0.3}, "shares_at_the_fermi_level_percent": {"Rh 4d": 52, "O 2p": 46, "the rest": 3}, "states_at_the_fermi_level_per_eV_per_atom_of_its_element": {"Rh 4d": 2.1, "O 2p": 0.69}}, "structure": {"cell": {"a": 19.46, "b": 5.436, "c": 7.775, "beta": 106.3}, "sites": [["K", "4i", 0.1008, 0, 0.4619], ["K", "4i", 0.1643, 0, 0.9557], ["K", "4i", 0.3053, 0, 0.7183], ["K", "4i", 0.4775, 0, 0.2518], ["Rh", "2a", 0, 0, 0], ["Rh", "4i", 0.311, 0, 0.2972], ["O", "4i", 0.0243, 0, 0.7873], ["O", "4i", 0.2229, 0, 0.3312], ["O", "4i", 0.3233, 0, 0.0746], ["O", "4i", 0.3917, 0, 0.4889]], "relaxed_in": "r²SCAN", "starting_structure": "a calculated one from the Alexandria database"}, "ground_state": {"method": "r²SCAN", "program": "our DFT code", "energy_above_hull_meV_per_atom": 60, "magnetic_order": "ferromagnetic", "kind_of_order_is_decided_in_this_method": false}, "notes_on_the_results": {"notes": ["Within 1.5 eV of the Fermi level the density of states, per eV and atom and averaged over about 0.1 eV, is highest (1.59) at +1.40 eV. Unaveraged, it is under 0.002, as in a gap or a very light band, from about +0.13 to +1.18 eV.", "The remaining notes are on the crystal's structure and ground state.", "The magnetic order is undecided, since the lowest states are too close to rank with confidence.", "The ground state leaves out spin–orbit coupling, which is strong on Rh, and can change or remove the moments, and with them the order and any gap."]}, "run_times": {"this_property": ["Our DFT code, r²SCAN single point with density of states (19 atoms, 245 k-points, 1,521-point k-mesh for the density of states, spin-polarised): 15 min on 16 vCPUs (Intel Xeon)."]}}